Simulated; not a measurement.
{"formula": "Sr6Nb7O21", "space_group": "R-3", "property": "surface energy and work function", "of": {"face": "(1 1 -2 0)", "terminations": ["NbO, with 2 O at 0.54 Å beneath it as cut", "2 O, with SrNbO at 0.54 Å, 2 O at 1.10 Å and SrNb at 1.58 Å beneath it as cut"]}, "method": {"name": "r²SCAN on a slab", "program": "dft", "known_error": "In our r²SCAN tests, work functions were 0.2 eV too low on average and up to 0.7 (37 faces of 16 crystals), and five elements' mean surface energies within 21% of measurement; compounds' are untested."}, "notes": ["The surface stress is rough: in our test on one face of a metal, it went from 0.8 to 1.9 N/m with the mesh and the thickness.", "The cut breaks 16.6 Sr–O (2.78 to 2.88 Å) and 9.9 Nb–O (2.00 to 2.02 Å) bonds per nm², for the two new faces together.", "The slab's two sides differ, so its energy and stress are their means, and any pair of numbers is in the order of the terminations.", "The slab is bare and stoichiometric. A learned potential (PET-OMat) chose its cut and starting positions, from which r²SCAN relaxed it, with its middle held. A reconstruction may have been missed, and no other thickness was tried."], "caution": "Some of these results are doubtful; see the notes after them.", "structure": {"cell": {"a": 15.024, "c": 6.953}, "sites": [["Sr", "18f", 0.0463, 0.2347, 0.1708], ["Nb", "3a", 0, 0, 0], ["Nb", "18f", 0.0471, 0.2364, 0.6667], ["O", "9d", 0.5, 0, 0.5], ["O", "18f", 0.0255, 0.1224, 0.8411], ["O", "18f", 0.0247, 0.6205, 0.8292], ["O", "18f", 0.0745, 0.8533, 0.4977]], "relaxed_in": "r²SCAN", "starting_structure": "a calculated one from the Materials Project", "slab": {"atoms": 68, "thickness_A": 15.0, "surface_cell": {"a": 6.95, "b": 8.98, "gamma": 75.0}}}, "values": {"mean_surface_energy_J_per_m2": 1.45, "work_function_eV": [3.89, 3.17], "mean_tensile_surface_stress_averaged_over_directions_N_per_m": 0.5, "outer_atoms_move_out_from_slab_middle_A": [{"O": -0.13, "Nb": -0.36}, {"O": {"least": -0.28, "greatest": 0.64}}]}, "ground_state": {"method": "r²SCAN", "program": "dft", "energy_above_hull_meV_per_atom": 4, "magnetic_order": "none"}, "notes_on_the_results": {"notes": ["Relaxing moves O atoms by up to 1.4 Å, so the values are of a face that has rearranged, and may no longer end as it was cut.", "Another cut of this face gives 1.54 J/m², as the mean of its two sides.", "The remaining notes are on the crystal's structure and ground state.", "The ground state's Fermi level lies about 0.9 eV above a gap of about 2.7 eV, with 5 electrons between them for every 34 atoms."]}, "run_times": {"this_property": ["The learned potential PET-OMat, first guess at the structure, which DFT may not use (34 atoms): 8 s on 4 vCPUs (Intel Xeon).", "The learned potential PET-OMat, screening and relaxations of candidate slabs, 4 runs: from 94 s (at most 112 atoms, 1 face) to 13 min (at most 200 atoms, 9 faces) on 16 vCPUs, summing to 20 min.", "r²SCAN relaxation in a fixed cell (102 atoms, 15 k-points, cell with vacuum, 6 steps): 10 s on one H100 GPU.", "r²SCAN single point, 2 runs: 2.0 min (34 atoms, 595 k-points) and 5.9 min (102 atoms, 35 k-points, cell with vacuum) on 16 vCPUs (AMD EPYC).", "r²SCAN single point (34 atoms, 539 k-points): 4.8 min on 4 vCPUs (AMD EPYC).", "r²SCAN relaxation in a fixed cell, 4 runs (68 atoms, cell with vacuum): from 5.0 min (30 k-points, 8 steps) to 19 min (25 k-points, 20 steps) on 16 vCPUs (Intel Xeon), summing to 41 min.", "r²SCAN single point, 5 runs: from 89 s (34 atoms, 504 k-points) to 6.0 min (68 atoms, 56 k-points, cell with vacuum) on 16 vCPUs, summing to 21 min.", "Together these used 24 vCPU-hours and 10 s of an H100.", "These runs were for 5 cuts of its faces together."]}}